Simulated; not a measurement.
{"formula": "Ca4GaSn", "space_group": "C2/c", "property": "plasma frequency and Fermi velocity", "method": {"name": "r²SCAN", "program": "The DFT code and BoltzTraP2 26.3.1", "known_error": "In our tests on 28 metals, its plasma frequencies missed the measured ones by 13% in the median and were mostly too high, most of all in the magnets Fe and FeSn, at 1.7 and 2.6 times the measured."}, "notes": ["BoltzTraP2 interpolated the bands from 1208 irreducible k-points. The sums over the Fermi surface are at 300 K, without spin–orbit coupling. The plasma frequency is Drude's, unscreened. All electrons are taken to have one mean free path λ, which isn't calculated. Correlations that make electrons heavier are left out."], "structure": {"cell": {"a": 9.783, "b": 14.162, "c": 6.63, "beta": 120.02}, "sites": [["Ca", "8f", 0.1225, 0.1716, 0.0795], ["Ca", "8f", 0.2041, 0.4426, 0.2791], ["Ga", "4e", 0, 0.0092, 0.25], ["Sn", "4e", 0, 0.6399, 0.25]], "relaxed_in": "r²SCAN", "starting_structure": "a calculated one from the Alexandria database"}, "values": {"plasma_frequency_eV": 2.23, "rms_fermi_velocity_1e5_m_per_s": 3.87, "resistivity_times_mean_free_path_1e-16_ohm_m2": 51.6, "lowest_plasma_frequency_eV": 0.97, "highest_plasma_frequency_eV": 3.51, "resistivity_times_mean_free_path_along_best_axis_1e-16_ohm_m2": 28.0, "resistivity_times_mean_free_path_along_worst_axis_1e-16_ohm_m2": 99.0}, "ground_state": {"method": "r²SCAN", "program": "dft", "energy_above_hull_meV_per_atom": 58, "magnetic_order": "none"}, "notes_on_the_results": {"notes": ["The plasma frequency is 3.51 eV along c, 1.25 normal to the bc plane and 0.97 along b, with a root mean square of 2.23. On their own k-mesh, these sums have 0.42 states per eV and atom at the Fermi level.", "The resistivity times λ is 28.0 × 10⁻¹⁶ Ω m² at 2° from c, 81.3 at 2° from the normal to the bc plane and 99.0 along b, with a harmonic mean of 51.6."]}, "run_times": {"this_property": ["r²SCAN single point with band energies, 7 runs (12 atoms, 120 k-points): from 15 s (bands at 63 k-points) to 71 s (bands at 1,208 k-points) on 16 vCPUs (AMD EPYC), summing to 3.6 min.", "BoltzTraP2, band interpolation and Boltzmann transport, 4 runs (12 atoms, 5 bands): from 4 s (63 irreducible k-points) to 9 s (1,208 irreducible k-points) on 4 vCPUs (AMD EPYC), summing to 21 s.", "Together these used 59 vCPU-minutes."]}}